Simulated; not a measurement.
{"material": "amorphous La₄₄Zr₃₂Al₂₄ oxynitride with 27% N", "family": "amorphous high-κ oxides", "design": {"base": "La", "second": "Zr", "second_percent": 32, "third": "Al", "third_percent": 24, "fourth": null, "fourth_percent": 0, "nitrogen": 27}, "nominal_atomic_percent": {"Al": 9.75, "La": 17.87, "N": 16.04, "O": 43.36, "Zr": 12.99}, "method": "One cell of this glass, which learned potentials quenched from the melt and DFT then relaxed. One cell's values scatter about the glass's. Springs kept the hot anions from pairing. So fast a quench leaves more disorder than a real glass has, and the composition may really crystallise or unmix. VASP then calculated the cells in r²SCAN+rVV10 at one k-point, without spin. A cell counts as relaxed if no force is over 0.15 eV/Å. A learned potential proposes how the ions follow a strain or a field, and directions in which it slides are pinned. That can leave one cell's modulus a fifth too high. The moduli are Voigt's averages, an upper bound. Neighbours are counted within 1.32 times the cation's usual distance to its three nearest anions, and their means are over the cations. The mean bond length averages each kind of bond's median. The formation energy is from the elements' crystals and molecules, whose runs had their own cutoff and k-meshes, with no correction. The electrons' responses are plain r²SCAN's. The spectrum is of independent electrons on a finer mesh, with the empty bands raised by HSE06's shift. Tauc's line is fitted where α is 30,000 to 200,000 per cm, and no gap is given where it ends well below the cells' lowest transitions. The index is at 633 nm, from ε∞ in a finite field, with that spectrum's dispersion.", "check_against_measurements": {"summary": "Against measurements on dense films and bulk glasses of oxides and oxynitrides, this method's mean error, and its root-mean-square error in a change, were: density 1% low and 5% (45 cases); Young's modulus 18% low and 21% (29 cases); index 1% high and 3% (34 cases); dielectric constant κ 3% low and 37% (76 cases); Tauc gap 13% low and 23% (31 cases, and 1 with no value). Over amorphous materials of all sorts, they were 1% high and 2% for 50 bond lengths, and 1% high and 13% for 53 coordination numbers. No formation energy or thermal conductivity was compared.", "properties": {"density": {"bar": "met", "least_change_taken_as_resolved": "12%"}, "Young's modulus": {"bar": "missed, with an error in a change of 21% (23% among films), against a bar of 11% and 64% for predicting no change", "least_change_taken_as_resolved": "26%"}, "refractive index": {"bar": "missed, with an error in a change of 4.1% among films, against a bar of 3.5% and 19% for predicting no change", "least_change_taken_as_resolved": "7%"}, "dielectric constant κ": {"bar": "missed, with an error in a change of 37% (45% among films), against a bar of 15% and 90% for predicting no change", "least_change_taken_as_resolved": "57%"}, "Tauc gap": {"bar": "missed, with an error in a change of 23%, against a bar of 9% and 39% for predicting no change", "least_change_taken_as_resolved": "26%"}, "mean bond length": {"bar": "missed, with an error in a change of 2.7% among films, against a bar of 2% and 22% for predicting no change", "least_change_taken_as_resolved": "4%"}, "mean coordination number": {"bar": "missed, with an error in a change of 13% (15% among films), against a bar of 10% and 69% for predicting no change", "least_change_taken_as_resolved": "17%"}}}, "known_limit": "In the comparison with measurements, five of nine films with much La or Zr had a calculated κ of 1.6 to 1.8 times the measured one, though two of LaLuO₃ had a third too little. So a rise in κ that comes from adding either may not be real.", "atoms_in_the_cell": {"Al": 10, "La": 18, "N": 16, "O": 44, "Zr": 13}, "density_g_per_cm3": 5.322, "youngs_modulus_gpa": 97.33, "mean_coordination": 5.756, "mean_bond_length_angstrom": 2.286, "formation_energy_ev_per_atom": -2.994, "static_dielectric_constant": 20.247, "refractive_index": 2.177, "tauc_gap_ev": 3.742, "bulk_modulus_gpa": 95.887, "shear_modulus_gpa": 36.567, "electronic_dielectric_constant": 4.519, "hse06_gap_between_levels_at_gamma_ev": 3.734, "failures": [], "structure_from_the_learned_potential": {"cubic_cell_side_angstrom": 11.503, "positions_angstrom": {"Al": [[5.435, 3.676, 3.351], [7.494, 0.668, 3.877], [10.295, 11.295, 1.83], [4.752, 5.911, 5.247], [2.01, 9.597, 5.439], [10.597, 7.166, 9.89], [4.385, 9.509, 0.741], [10.591, 7.667, 1.52], [9.517, 7.566, 7.577], [6.712, 7.817, 7.081]], "La": [[4.327, 0.776, 3.429], [10.906, 10.631, 10.148], [8.295, 6.173, 4.546], [10.1, 4.269, 7.168], [9.172, 9.734, 4.828], [3.632, 0.42, 10.498], [1.592, 6.309, 7.838], [0.371, 7.101, 4.54], [0.267, 0.681, 4.903], [6.13, 6.649, 1.976], [1.545, 9.76, 2.175], [3.862, 8.988, 7.962], [9.476, 3.022, 2.986], [5.384, 9.101, 4.372], [6.839, 2.192, 9.445], [1.937, 3.719, 5.098], [7.345, 10.988, 0.766], [1.538, 2.387, 1.535]], "N": [[9.188, 0.381, 3.167], [7.947, 0.192, 8.532], [6.547, 2.225, 3.678], [7.813, 0.803, 5.718], [2.952, 1.778, 8.468], [7.203, 9.343, 6.2], [5.27, 2.426, 6.934], [2.208, 4.643, 0.783], [9.686, 0.436, 0.21], [0.888, 6.77, 10.084], [8.463, 3.332, 10.726], [10.031, 6.578, 0.046], [0.962, 7.214, 1.509], [3.959, 9.283, 10.472], [6.115, 4.793, 4.711], [6.806, 6.204, 11.178]], "O": [[8.238, 2.891, 7.496], [3.529, 7.036, 9.225], [3.645, 5.062, 6.374], [10.332, 11.074, 6.368], [2.557, 1.319, 5.168], [4.885, 3.913, 9.716], [8.205, 5.057, 2.172], [4.827, 11.12, 8.206], [6.029, 8.854, 0.655], [10.899, 3.545, 0.999], [4.06, 6.421, 0.26], [2.327, 10.623, 6.84], [8.034, 6.685, 7.12], [0.306, 5.334, 6.014], [0.186, 2.731, 3.728], [1.761, 5.438, 3.649], [1.108, 1.393, 10.739], [8.917, 3.928, 5.07], [5.358, 4.394, 1.724], [10.028, 7.226, 3.141], [4.247, 6.697, 3.664], [0.455, 0.309, 2.281], [2.104, 8.015, 6.214], [6.454, 10.948, 3.037], [10.59, 1.31, 9.098], [5.999, 0.688, 11.085], [3.108, 9.94, 4.097], [0.503, 9.681, 4.478], [5.25, 7.366, 6.179], [11.497, 2.318, 6.889], [3.352, 8.357, 1.586], [3.752, 11.025, 1.368], [10.446, 9.488, 1.491], [3.636, 2.313, 0.44], [5.043, 11.266, 5.528], [11.459, 3.851, 9.91], [1.253, 9.624, 11.109], [1.91, 4.088, 8.096], [10.086, 7.872, 5.964], [7.223, 7.938, 3.573], [6.103, 8.214, 8.668], [9.932, 8.591, 9.038], [3.741, 3.065, 3.45], [10.402, 6.232, 8.371]], "Zr": [[0.993, 2.362, 8.813], [3.676, 0.741, 6.817], [0.43, 5.252, 11.465], [4.178, 4.196, 0.131], [6.628, 11.11, 7.013], [10.177, 2.331, 10.917], [9.298, 1.008, 7.343], [3.956, 3.637, 7.964], [2.704, 6.286, 2.134], [6.953, 2.923, 5.719], [5.424, 7.479, 10.384], [2.36, 7.908, 10.996], [8.429, 5.181, 0.176]]}}, "structure_relaxed_by_dft": {"cubic_cell_side_angstrom": 11.508, "positions_angstrom": {"Al": [[5.442, 3.66, 3.344], [7.516, 0.657, 3.901], [10.312, 11.315, 1.849], [4.749, 5.901, 5.238], [2.004, 9.594, 5.467], [10.609, 7.207, 9.906], [4.433, 9.512, 0.763], [10.63, 7.711, 1.513], [9.521, 7.598, 7.591], [6.736, 7.775, 7.069]], "La": [[4.327, 0.774, 3.447], [10.931, 10.632, 10.24], [8.34, 6.169, 4.558], [10.055, 4.304, 7.207], [9.16, 9.659, 4.764], [3.595, 0.395, 10.517], [1.571, 6.29, 7.832], [0.382, 7.11, 4.532], [0.217, 0.667, 4.88], [6.147, 6.652, 1.979], [1.599, 9.778, 2.186], [3.916, 8.963, 7.941], [9.449, 3.013, 2.969], [5.362, 9.075, 4.378], [6.804, 2.203, 9.433], [1.888, 3.725, 5.109], [7.323, 11.036, 0.776], [1.53, 2.406, 1.539]], "N": [[9.235, 0.365, 3.223], [7.93, 0.209, 8.538], [6.578, 2.214, 3.638], [7.776, 0.817, 5.738], [2.941, 1.783, 8.475], [7.219, 9.324, 6.231], [5.245, 2.433, 6.928], [2.205, 4.674, 0.742], [9.66, 0.492, 0.263], [0.89, 6.821, 10.09], [8.449, 3.342, 10.723], [10.062, 6.619, 0.065], [0.993, 7.258, 1.522], [4.034, 9.263, 10.495], [6.11, 4.769, 4.71], [6.844, 6.225, 11.205]], "O": [[8.206, 2.898, 7.5], [3.494, 7.065, 9.218], [3.626, 5.075, 6.356], [10.282, 11.069, 6.315], [2.522, 1.311, 5.197], [4.873, 3.924, 9.695], [8.228, 5.083, 2.177], [4.823, 11.123, 8.237], [6.076, 8.861, 0.693], [10.887, 3.569, 0.97], [4.086, 6.419, 0.237], [2.333, 10.595, 6.883], [8.065, 6.645, 7.123], [0.233, 5.335, 5.982], [0.165, 2.729, 3.695], [1.791, 5.459, 3.645], [1.109, 1.398, 10.726], [8.902, 3.92, 5.062], [5.335, 4.406, 1.736], [10.038, 7.356, 3.148], [4.265, 6.706, 3.67], [0.48, 0.312, 2.268], [2.113, 7.996, 6.213], [6.49, 10.915, 3.1], [10.585, 1.257, 9.12], [5.962, 0.684, 11.072], [3.103, 9.936, 4.121], [0.514, 9.678, 4.481], [5.276, 7.342, 6.167], [11.38, 2.296, 6.892], [3.422, 8.353, 1.614], [3.781, 11.016, 1.411], [10.502, 9.536, 1.425], [3.632, 2.317, 0.453], [5.027, 11.237, 5.559], [11.476, 3.865, 9.874], [1.347, 9.684, 11.096], [1.861, 4.042, 7.949], [10.087, 7.866, 5.971], [7.222, 7.9, 3.616], [6.116, 8.139, 8.651], [9.945, 8.634, 9.053], [3.748, 3.037, 3.455], [10.409, 6.271, 8.396]], "Zr": [[0.964, 2.35, 8.791], [3.662, 0.72, 6.837], [0.42, 5.262, 11.456], [4.187, 4.194, 0.12], [6.635, 11.094, 7.033], [10.155, 2.334, 10.906], [9.296, 0.996, 7.341], [3.939, 3.643, 7.942], [2.733, 6.3, 2.127], [6.949, 2.929, 5.722], [5.448, 7.484, 10.398], [2.395, 7.922, 10.99], [8.46, 5.199, 0.175]]}}, "run_times": ["melt and quench on the learned potential PET-MAD-S 1.6 (with VASP's single points, to correct its pressure), 6 runs (96 to 101 atoms): 5,329 to 7,775 s each on 4 vCPUs (AMD EPYC).", "r²SCAN+rVV10 relaxation in VASP, 6 runs (96 to 101 atoms): 376 to 2,618 s each on 16 vCPUs (AMD EPYC, Intel Xeon).", "r²SCAN response to a field in VASP, 4 runs (96 to 101 atoms): 1,990 to 3,060 s each on 16 vCPUs (AMD EPYC, Intel Xeon).", "r²SCAN+rVV10 force constants in VASP, 4 runs (96 to 101 atoms): 588 to 921 s each on 16 vCPUs (AMD EPYC, Intel Xeon).", "r²SCAN+rVV10 elastic constants in VASP, 6 runs (96 to 101 atoms): 1,034 to 1,710 s each on 16 vCPUs (AMD EPYC, Intel Xeon).", "HSE06 levels in VASP, 4 runs (96 to 101 atoms): 335 to 562 s each on 16 vCPUs (AMD EPYC, Intel Xeon).", "r²SCAN optical spectrum in VASP, 4 runs (96 to 101 atoms): 935 to 1,139 s each on 16 vCPUs (AMD EPYC, Intel Xeon)."]}